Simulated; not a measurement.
{"formula": "MnNi5Rh2", "space_group": "Pbam", "property": "plasma frequency and Fermi velocity", "method": {"name": "r²SCAN", "program": "The DFT code and BoltzTraP2 26.3.1", "known_error": "In our tests on 28 metals, its plasma frequencies missed the measured ones by 13% in the median and were mostly too high, most of all in the magnets Fe and FeSn, at 1.7 and 2.6 times the measured."}, "notes": ["BoltzTraP2 interpolated the bands from 3367 irreducible k-points. The sums over the Fermi surface are at 300 K, without spin–orbit coupling. The plasma frequency is Drude's, unscreened. All electrons are taken to have one mean free path λ, which isn't calculated. Correlations that make electrons heavier are left out.", "These are the figures of the magnetic order that is given, and can change much with that order.", "The remaining notes are on the crystal's structure and ground state.", "r²SCAN can give a metal moments that are too large, or that the real one lacks, and can choose the wrong order."], "structure": {"cell": {"a": 5.128, "b": 10.299, "c": 3.594}, "sites": [["Mn", "2a", 0, 0, 0], ["Ni", "2c", 0, 0.5, 0], ["Ni", "4g", 0.0031, 0.2501, 0], ["Ni", "4h", 0.2457, 0.626, 0.5], ["Rh", "4h", 0.2536, 0.8721, 0.5]], "relaxed_in": "r²SCAN", "starting_structure": "a calculated one from the Alexandria database"}, "values": {"plasma_frequency_eV": 4.63, "rms_fermi_velocity_1e5_m_per_s": 3.07, "resistivity_times_mean_free_path_1e-16_ohm_m2": 9.32, "lowest_plasma_frequency_eV": 4.3, "highest_plasma_frequency_eV": 4.93, "resistivity_times_mean_free_path_along_best_axis_1e-16_ohm_m2": 7.62, "resistivity_times_mean_free_path_along_worst_axis_1e-16_ohm_m2": 12.3, "spin_polarisation_of_current_percent": 54}, "ground_state": {"method": "r²SCAN", "program": "dft", "energy_above_hull_meV_per_atom": 49, "magnetic_order": "ferromagnetic"}, "notes_on_the_results": {"notes": ["The plasma frequency is 4.93 eV along a, 4.63 along c and 4.30 along b, with a root mean square of 4.63.", "The resistivity times λ is 7.62 × 10⁻¹⁶ Ω m² along a, 9.15 along c and 12.3 along b, with a harmonic mean of 9.32.", "The mean plasma frequency is 4.06 eV for the majority spin and 2.21 eV for the minority spin, which add in squares. In these sums the two spins have 0.25 and 0.78 states per eV and atom, with root-mean-square velocities of 5.46 and 1.69 × 10⁵ m/s. With one relaxation time, the current's spin polarisation is 54%, in favour of the majority spin."]}, "run_times": {"this_property": ["r²SCAN single point with band energies, 33 runs (16 atoms, 448 k-points, spin-polarised): from 25 s (bands at 163 k-points) to 2.6 min (bands at 240 k-points) on 16 vCPUs, summing to 41 min.", "BoltzTraP2, band interpolation and Boltzmann transport, 4 runs (16 atoms, 34 bands): from 15 s (88 irreducible k-points) to 32 s (1,235 irreducible k-points) on 4 vCPUs (AMD EPYC), summing to 96 s.", "BoltzTraP2, band interpolation and Boltzmann transport (16 atoms, 34 bands, 3,367 irreducible k-points): 81 s on 32 vCPUs (Intel Xeon).", "Together these used 12 vCPU-hours."]}}